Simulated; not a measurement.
{"formula": "BeAl2SiN4", "space_group": "I-42m", "property": "point defect", "of": {"defect": "Al vacancy"}, "method": {"name": "HSE06 supercell at one k-point, with the atoms held where r²SCAN left them after a search in PBEsol, and corrected for its size", "program": "VASP 6.6.1, with our DFT code for the band gap and the permittivities, and pydefect 0.10.1 for the correction", "known_error": "This sort of defect wasn't checked systematically, but donors' levels deeper than 0.1 eV were 0.3 eV from measured ones on average, and anion vacancies' 0.5 eV; it binds localised holes less deeply than our study in r²SCAN, by up to 2 eV in the widest gaps."}, "notes": ["Charges from +3 to −3 were calculated, in a supercell of 96 atoms whose images lie 9.9 Å apart. There, at one mean-value k-point, away from Γ, VASP relaxed 33 defect structures with PBEsol, and then, with r²SCAN, the best at each charge that the defect held. A relaxation stops, often at its first step in the second functional, once it is predicted to gain under 4 meV more in the first or 8 meV in the second, and that gain is counted. One that runs out of steps may have up to 50 meV left. The size correction (after Kumagai and Oba) uses a static permittivity of 8.1 to 8.8 by axis.", "At a charge of −1 or above, the vacancy's holes can bond the anions around it in many ways. So further starting structures brought those anions together, or moved one towards the empty site. The most promising new structures, if any, were also relaxed in r²SCAN, and count where it finds them clearly lower. A still lower one isn't ruled out.", "The remaining notes are on the crystal's structure and ground state.", "The gap in r²SCAN is typically 20 to 30% too narrow, by our tests."], "caution": "Some of these results are doubtful; see the notes after them.", "values": {"host_band_gap_eV": 4.69, "stable_charges": null, "transition_levels": [{"charges": "+3/+2", "above_valence_band_eV": null, "below_conduction_band_eV": null}, {"charges": "+2/-2", "above_valence_band_eV": null, "below_conduction_band_eV": null}, {"charges": "-2/-3", "above_valence_band_eV": 3.36, "below_conduction_band_eV": 1.33}]}, "structure": {"cell": {"a": 4.22, "c": 8.446}, "sites": [["Be", "2a", 0, 0, 0], ["Al", "4d", 0, 0.5, 0.25], ["Si", "2b", 0, 0, 0.5], ["N", "8i", 0.2435, 0.2435, 0.3831]], "relaxed_in": "r²SCAN", "starting_structure": "a calculated one from the Alexandria database"}, "ground_state": {"method": "r²SCAN", "program": "our DFT code", "energy_above_hull_meV_per_atom": 50, "magnetic_order": "none"}, "notes_on_the_results": {"notes": ["VASP then ran HSE06 on five of the defect's structures and on the perfect cell, with the atoms held. Those are the states that were stable in r²SCAN or might become so, and the hybrid hasn't tested any other charge. The valence-band top is the perfect cell's highest level, moved by r²SCAN's step from its k-point to the true top, and the gap of 4.7 eV is HSE06's by our DFT code.", "As the Fermi level rises through the gap, the defect's charge seems to go from +3 to +2, then −2, then −3. (+3/+2) isn't settled, and came out 1.64 eV above the valence-band top and 3.05 eV below the conduction-band bottom. (+2/−2) isn't settled: at a charge of +1, a further electron may well be held like the one before it, but this method can't show by how much. The charge of +2 may not be stable at all, since the state at a charge of −1 may lie lower. The charge of −2 may not be stable at all, since the state at a charge of +1 may lie lower. (−2/−3) lies 3.36 eV above the valence-band top and 1.33 eV below the conduction-band bottom.", "Counting from the valence-band top, the study from r²SCAN's energies, in the same gap, has (+3/+2) at 1.65 eV; (+2/−2) unsettled at 1.81 eV; (−2/−3) at 3.71 eV. That study's energy at a charge of −2 isn't plain r²SCAN's, whose self-interaction tends to spread a carrier. The trapped hole's energy is taken from its orbital, as calculated in the same structure without that carrier. Not all of that study's levels are settled.", "At a charge of −3, its 4 nearest N (at first 1.87 Å away) move about 0.15 Å outwards. At a charge of −2, with one unpaired electron and 72% of the atoms' spin on one N, its 4 nearest N (at first 1.87 Å away) move about 0.15 Å outwards. At a charge of +2, with one unpaired electron and 60% of the atoms' spin on one Si and three N, one N atom nearby moves 2.0 Å, into the empty site, and then has 3 N at 1.51 to 1.59 Å. At a charge of +3, one N atom nearby moves 2.0 Å, into the empty site, and then has 3 N at 1.51 to 1.59 Å.", "With self-interaction taken out, the study in r²SCAN traps a hole 3.71 eV from the valence-band top, at a charge of −2. Methods can differ by half an eV or more on such a carrier, even on one structure.", "These further numbers aren't settled. By HSE06's own states, at +3, +2, −2 and −3, (+2/−2) lies 1.87 eV above the valence-band top.", "At a charge of +2 and +3 it has in effect become N on Al's site beside a vacancy of N. No barrier to that change was calculated, so a plain vacancy may persist, with other levels. Only the nearest neighbours are listed, so longer bonds may be left out.", "The study in r²SCAN has these doubts, which the hybrid hasn't tested. With the Fermi level at the conduction-band bottom, Be on Al's site and a distant vacancy of Be together cost 2.5 eV less, so there this vacancy may turn into such a pair.", "HSE06 often makes so wide a gap too narrow, by a few tenths of an eV or, in the widest, by over 2 eV, so levels may lie further from one edge or both than is given, and one just inside the true gap may be missed."]}, "run_times": {"this_property": ["Our DFT code, r²SCAN single point (8 atoms, 128 k-points): 5 s on 4 vCPUs (Intel Xeon 6975P-C).", "Our DFT code, HSE06 single point with band energies (8 atoms, 75 k-points, bands at 1 k-point): 6 s on 16 vCPUs (Intel Xeon Platinum 8488C).", "Our DFT code, r²SCAN single point with band energies (8 atoms, 245 k-points, bands at 4 k-points): 7 s on 4 vCPUs (Intel Xeon Platinum 8259CL).", "Our DFT code, r²SCAN DFPT Γ-point phonons, permittivity and Born charges with their ground state (8 atoms, 128 k-points, further k-points of its own for the field's response): 20 s on 4 vCPUs (Intel Xeon Platinum 8124M).", "pydefect, finite-size charge corrections, 48 runs: 2 to 4 s each on 4 vCPUs, summing to 2.0 min.", "Its runs, timed or not, include those on the perfect crystal, and the semilocal search for the defect's structures."]}}